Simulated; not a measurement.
{"formula": "Cu2NiSnO4", "space_group": "P2/m", "property": "lattice thermal conductivity", "of": {"temperature_K": 600}, "method": {"name": "the phonons' Boltzmann equation with three-phonon, four-phonon and isotope scattering but none by spins, and wave-like tunnelling between branches, on forces from r²SCAN+U", "program": "The DFT code, phono3py 4.13 and FourPhonon 1.3, with our own scripts for the force constants", "known_error": "In our test of r²SCAN near 300 K on 44 crystals that are bonded in three dimensions, it lay typically 13% above single crystals' measured values and 50% above polycrystals', and one in ten was off by a factor of 2. None of those was a metal or a magnet, or held hydrogen."}, "notes": ["The crystal is taken as perfectly ordered, and any mixing of its elements on one kind of site, as in a solid solution, would usually lower the conductivity, and greatly if their masses differ widely.", "The conductivity is a mean over directions, for the perfect lattice as it is at 0 K, whether or not that survives to this temperature.", "The force constants were fitted to the forces in 86 randomly displaced supercells, with Born charges found by perturbation theory with PBEsol+U, on the crystal as relaxed in that, with a U of 6.2 eV on Ni.", "The forces are those of the antiferromagnetic state that was calculated, at 0 K. Heat that the spins carry is left out, and so is their scattering of phonons. That scattering would lower the lattice's part, above all where the spins are disordered. In our test at 300 K, MnF₂, MnO and MnTe, and NiO and Fe₂O₃ with a U, came out at 0.7 to 1.4 times their measured conductivities, but Cr₂O₃ at 3.4 times.", "The strongest bonds set the cubic forces' share, which says little of a loosely held atom.", "The carriers' medians are weighted by the heat that each mode carries, and that of the free path needn't be the product of the other two. These medians follow whichever modes still carry the heat, so more scattering can raise them.", "The carriers' speed along a direction is only its part that way, and the figures that name no direction are of the mean.", "Branches are counted from the lowest at each wavevector.", "The phonons' mesh has 1,377 wavevectors, and a listed mode's share of the heat is that of all its equivalent wavevectors together. The modes nearest Γ also stand for the longer waves that the mesh misses, so their shares, and those of the lowest frequencies, depend on the mesh. The four-phonon rates are sampled at random, so the lifetime and share of a mode that is scattered mostly that way can be far off.", "Tunnelling between branches is in the conductivity, and is left out of the shares of the heat and of the medians.", "An element's sites are numbered in the order in which the structure lists them.", "The heat capacity and the diffusivity too are the vibrations' alone.", "Wavevectors q are in the reciprocal axes of the conventional cell.", "The values leave out spin–orbit coupling.", "The remaining notes are on the crystal's structure and ground state.", "r²SCAN binds monovalent Cu in oxides too weakly against divalent Cu and the metal, by about 0.1 eV for each Cu atom in our test against measurement. So it makes Cu₂O unstable against CuO and Cu, though the real one is stable.", "In our tests on oxides of divalent Mn or Ni, the gap in r²SCAN with a U was mostly too narrow, by up to 1.8 eV.", "r²SCAN+U can choose the wrong magnetic order, or give one to a crystal that really has none."], "caution": "Some of these results are doubtful; see the notes after them.", "structure": {"cell": {"a": 5.346, "b": 3.16, "c": 6.049, "beta": 107.85}, "sites": [["Cu", "1a", 0, 0, 0], ["Cu", "1e", 0.5, 0.5, 0], ["Ni", "1f", 0, 0.5, 0.5], ["Sn", "1g", 0.5, 0, 0.5], ["O", "2m", 0.1095, 0, 0.3205], ["O", "2n", 0.3986, 0.5, 0.6823]], "relaxed_in": "r²SCAN+U (U = 2.4 eV on Ni)", "starting_structure": "a calculated one from the Materials Project"}, "values": {"conductivity_W_per_m_K": 9.2, "conductivity_by_axis_W_per_m_K": {"a": 6.2, "b": 7.3, "c": 13}, "principal_conductivities_W_per_m_K": [6.2, 7.3, 14], "isotopically_pure_conductivity_W_per_m_K": 9.3, "conductivity_in_100_nm_grains_W_per_m_K": 5.2, "conductivity_by_axis_within_one_100_nm_grain_W_per_m_K": {"a": 3.9, "b": 4.4, "c": 7.2}, "frequency_below_which_heat_is_carried_in_100_nm_grains_cm-1": {"50%": 103, "90%": 242}, "percent_of_heat_by_the_lowest_three_branches_in_100_nm_grains": 43, "lattice_thermal_diffusivity_mm2_per_s": 2.9, "isochoric_heat_capacity_MJ_per_m3_K": 3.18, "heat_carriers": {"median_free_path_nm": 61, "median_speed_km_per_s": 3.1, "median_lifetime_ps": 19, "percent_of_heat_capacity_that_carries_half_the_heat": 0.46}, "heat_carriers_along_the_best_direction": {"median_speed_km_per_s": 3.4, "median_lifetime_ps": 25, "percent_of_heat_capacity_that_carries_half_the_heat": 0.19}, "heat_carriers_along_the_worst_direction": {"median_speed_km_per_s": 2.1, "median_lifetime_ps": 16, "percent_of_heat_capacity_that_carries_half_the_heat": 0.32}, "frequency_below_which_heat_is_carried_cm-1": {"50%": 48, "90%": 183}, "percent_of_heat_by_frequency_cm-1": {"0 to 50": 52, "50 to 100": 16, "100 to 150": 16, "150 to 200": 7, "200 to 250": 3, "250 to 300": 2, "over 300": 4}, "percent_of_heat_by_branch": {"1": 37, "2": 22, "3": 7, "4": 4, "5": 10, "6": 4, "7 to 24": 17}, "modes_that_carry_the_most_heat": [{"branch": 1, "at": "q = (1/9, 0, 0)", "equivalent_wavevectors": 2, "frequency_cm-1": 20, "speed_km_per_s": 4.8, "lifetime_ps": 210, "percent_of_heat": 6.8}, {"branch": 1, "at": "q = (1/9, 1/17, 0)", "equivalent_wavevectors": 4, "frequency_cm-1": 24, "speed_km_per_s": 4.5, "lifetime_ps": 100, "percent_of_heat": 4.6}, {"branch": 2, "at": "q = (1/9, 1/17, −1/9)", "equivalent_wavevectors": 4, "frequency_cm-1": 33, "speed_km_per_s": 4.5, "lifetime_ps": 76, "percent_of_heat": 3.3}, {"branch": 1, "at": "q = (0, 1/17, 0)", "equivalent_wavevectors": 2, "frequency_cm-1": 12, "speed_km_per_s": 2.0, "lifetime_ps": 490, "percent_of_heat": 2.4}, {"branch": 2, "at": "q = (1/9, 0, −1/9)", "equivalent_wavevectors": 2, "frequency_cm-1": 29, "speed_km_per_s": 3.8, "lifetime_ps": 110, "percent_of_heat": 2.2}, {"branch": 2, "at": "q = (0, 1/17, 1/9)", "equivalent_wavevectors": 4, "frequency_cm-1": 33, "speed_km_per_s": 3.9, "lifetime_ps": 66, "percent_of_heat": 2.1}, {"branch": 1, "at": "q = (0, 0, 1/9)", "equivalent_wavevectors": 2, "frequency_cm-1": 13, "speed_km_per_s": 2.0, "lifetime_ps": 360, "percent_of_heat": 1.8}, {"branch": 3, "at": "q = (0, 1/17, 0)", "equivalent_wavevectors": 2, "frequency_cm-1": 35, "speed_km_per_s": 5.4, "lifetime_ps": 51, "percent_of_heat": 1.8}], "heat_capacity_weighted_anharmonic_linewidth_percent_of_frequency": 3.0, "cubic_forces_at_classical_thermal_displacements_percent_of_harmonic": 24, "four_phonon_percent_of_heat_carrying_phonons_scattering": 24, "tunnelling_percent_of_conductivity": 3}, "ground_state": {"method": "r²SCAN+U", "program": "dft", "energy_above_hull_meV_per_atom": 20, "magnetic_order": "antiferromagnetic"}, "notes_on_the_results": {"notes": ["The direction of the lowest principal value lies 1° from a.", "The conductivity would be 64% higher without four-phonon scattering, and unchanged in the relaxation-time approximation. The rise without four-phonon scattering is more than those collisions' share suggests, partly since it rests on modes with little other scattering, which are sampled coarsely.", "Our own correction for the longest sound waves, which phono3py's mesh samples poorly, gives 14% of the conductivity.", "The grains' walls are taken to scatter every phonon. The conductivity in grains includes 0.30 W/(m K) of tunnelling, which was calculated again with the walls' scattering added to the modes' widths. The values by axis within one grain include tunnelling.", "Tunnelling isn't calculated again for the mean values without four-phonon scattering and with one isotope of each element, but is held at 0.30 W/(m K).", "By the fitted force constants, the lowest optical mode at Γ is 58 cm⁻¹, moving the atoms mostly along a, with 91% of its kinetic energy on Cu (57% on Cu2 and 33% on Cu1); and the lowest mode of the waves that double the cell, at q = (0, 0, 1/2), is 47 cm⁻¹, moving the atoms mostly along b, with 52% of its kinetic energy on Sn, 24% on Ni and 24% on O (13% on O2 and 11% on O1). A mode can be low because its atoms are heavy, so these shares needn't show which atom is held most loosely.", "A separate calculation of its harmonic spectrum, by frozen waves, found no imaginary mode at its own wavevectors."]}, "run_times": {"this_property": ["Drawing of randomly displaced supercells: 3 s on 4 vCPUs (AMD EPYC).", "r²SCAN+U single point, 90 runs (spin-polarised): from 22 s (48 atoms, 12 k-points) to 86 s (80 atoms, 12 k-points) on 16 vCPUs (AMD EPYC), summing to 69 min.", "PBEsol+U single point (16 atoms, 48 k-points, spin-polarised): 21 s on 4 vCPUs (AMD EPYC).", "PBEsol+U single point, 2 runs (16 atoms, 192 k-points, spin-polarised): 15 to 18 s each on 16 vCPUs (AMD EPYC).", "PBEsol+U relaxation (16 atoms, 100 k-points, spin-polarised, 6 steps): 20 s on 16 vCPUs (AMD EPYC).", "PBEsol+U single point with band energies, 2 runs (16 atoms, 192 k-points, spin-polarised): 15 s (bands at 10 k-points) and 29 s (bands at 193 k-points) on 16 vCPUs (AMD EPYC).", "PBEsol+U DFPT permittivity and Born charges with their ground state (16 atoms, 192 k-points, further k-points of its own for the field's response, spin-polarised): 2.4 min on 16 vCPUs (AMD EPYC).", "phono3py and FourPhonon, phonon Boltzmann transport with three-phonon scattering and randomly sampled four-phonon processes, after a fit of force constants to given forces (8 atoms, 1,377 three-phonon q-points): 7.5 min on 16 vCPUs (AMD EPYC).", "Together these used 22 vCPU-hours."]}}